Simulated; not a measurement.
{"formula": "Y2SnAt2", "space_group": "R-3m", "property": "band gap", "method": {"name": "HSE06, without phonons or spin–orbit coupling, but for the values that name the coupling", "program": "dft", "known_error": "In our tests on 27 semiconductors to which it gave under 1 eV, HSE06 missed the measured gap by 0.2 eV on average."}, "notes": ["The change that spin–orbit coupling makes to the gap is from HSE06 made self-consistent with it.", "In our tests on 16 gaps under 4 eV, HSE06 with the coupling was 0.2 eV narrower than measured on average, and it can be 1 eV narrower in an ionic crystal.", "Coordinates of k are in the reciprocal axes of the conventional cell.", "The remaining notes are on the crystal's structure and ground state.", "Nearly all the compounds of At from which the hull is built are copies of like elements' compounds, so a missing competing phase is likelier than usual.", "Spin–orbit coupling, left out unless a result names it, is strong in At. In our r²SCAN tests it raised four astatides' formation energies by 0.2 eV per At atom, lowered KAtF₄'s by as much, and narrowed the astatides' gaps by up to 0.9 eV."], "caution": "Some of these results are doubtful; see the notes after them.", "structure": {"cell": {"a": 4.405, "c": 32.589}, "sites": [["Y", "6c", 0, 0, 0.3844], ["Sn", "3a", 0, 0, 0], ["At", "6c", 0, 0, 0.2196]], "relaxed_in": "r²SCAN+rVV10", "starting_structure": "a guess, made by putting other elements into another crystal's structure, with its cell estimated from like compounds, by learned potentials and a fit to DFT's volumes"}, "values": {"band_gap_eV": 0.35, "gap_type": "indirect", "valence_top_at": "Γ", "conduction_bottom_at": "zone-boundary point k = (0.5, 0, 0.5)", "least_direct_gap_eV": 0.93, "least_direct_gap_at": "zone-boundary point k = (0.5, 0, 0.5)", "band_gap_with_spin_orbit_eV": 0.0}, "ground_state": {"method": "r²SCAN+rVV10", "program": "dft", "energy_above_hull_meV_per_atom": 0, "band_gap_eV": 0.2, "band_gap_with_spin_orbit_eV": 0.0, "magnetic_order": "none"}, "notes_on_the_results": {"notes": ["With the coupling, any gap is under 0.05 eV.", "The remaining notes are on the crystal's structure and ground state.", "Spin–orbit coupling takes the ground state's density of states at the Fermi level from 0.00 to 0.09 per eV per atom."]}, "run_times": {"this_property": ["HSE06 single point with band energies, 2 runs (5 atoms, 100 k-points): 44 s (bands at 2 k-points) and 50 s (bands at 6 k-points) on 16 vCPUs (Intel Xeon).", "HSE06+SOC single point with band energies (5 atoms, 100 k-points, bands at 1 k-point): 4.4 min on 16 vCPUs (Intel Xeon).", "Together these used 95 vCPU-minutes."]}}